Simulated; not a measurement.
{"formula": "BaPa2F11", "space_group": "Ibam", "property": "plasma frequency and Fermi velocity", "method": {"name": "r²SCAN", "program": "The DFT code and BoltzTraP2 26.3.1", "known_error": "In our tests on 28 metals, its plasma frequencies missed the measured ones by 13% in the median and were mostly too high, most of all in the magnets Fe and FeSn, at 1.7 and 2.6 times the measured."}, "notes": ["BoltzTraP2 interpolated the bands from 450 irreducible k-points. The sums over the Fermi surface are at 300 K, without spin–orbit coupling. The plasma frequency is Drude's, unscreened. All electrons are taken to have one mean free path λ, which isn't calculated. Correlations that make electrons heavier are left out.", "In reality an actinide's 5f bands are much changed by spin–orbit coupling and by correlation, which are left out, so these figures are only a rough guide wherever those bands reach the Fermi level.", "These are the figures of the magnetic order that is given, and can change much with that order.", "The remaining notes are on the crystal's structure and ground state.", "Few compounds of Pa have been made, so a missing competing phase is likelier than usual.", "A partly filled 5f shell has several states in r²SCAN, and a calculation can end in one that is up to 0.1 eV per atom above the lowest, with another gap and another ranking of the magnetic orders.", "r²SCAN can give a metal moments that are too large, or that the real one lacks, and can choose the wrong order."], "caution": "Some of these results are doubtful; see the notes after them.", "structure": {"cell": {"a": 8.557, "b": 10.814, "c": 12.221}, "sites": [["Ba", "4a", 0, 0, 0.25], ["Pa", "8j", 0.1422, 0.3194, 0], ["F", "4d", 0.5, 0, 0], ["F", "8j", 0.1331, 0.7159, 0], ["F", "16k", 0.0942, 0.1918, 0.1297], ["F", "16k", 0.2395, 0.0766, 0.3761]], "relaxed_in": "r²SCAN", "starting_structure": "a calculated one from the Alexandria database"}, "values": {"plasma_frequency_eV": 0.13, "rms_fermi_velocity_1e5_m_per_s": 0.17, "resistivity_times_mean_free_path_1e-16_ohm_m2": 486, "lowest_plasma_frequency_eV": 0.05, "highest_plasma_frequency_eV": 0.18, "resistivity_times_mean_free_path_along_best_axis_1e-16_ohm_m2": 284, "resistivity_times_mean_free_path_along_worst_axis_1e-16_ohm_m2": null, "spin_polarisation_of_current_percent": 100}, "ground_state": {"method": "r²SCAN", "program": "dft", "energy_above_hull_meV_per_atom": 24, "magnetic_order": "ferromagnetic", "kind_of_order_is_decided_in_this_method": false}, "notes_on_the_results": {"notes": ["The plasma frequency is 0.18 eV along b, 0.14 along a and 0.05 along c, with a root mean square of 0.13.", "The resistivity times λ is 284 × 10⁻¹⁶ Ω m² along b, 427 along a and 3300 along c, with a harmonic mean of 486. A product of over 999 isn't given as a value, since it is only rough, and the k-mesh's noise can make it far too low.", "The mean plasma frequency is 0.13 eV for the majority spin and 0.00 eV for the minority spin, which add in squares. In these sums the two spins have 0.50 and 0.00 states per eV and atom. With one relaxation time, the current's spin polarisation is 100%, in favour of the majority spin.", "A plasma frequency under 0.2 eV may be mostly the k-mesh's noise.", "The remaining notes are on the crystal's structure and ground state.", "The ground state's moments on protactinium are the spins alone, without the orbital moments that spin–orbit coupling brings. The real moments on protactinium, and their order, may be quite different, or they may vanish.", "The magnetic order is undecided, since the lowest states are too close to rank with confidence.", "The ground state's Fermi level lies less than 0.1 eV above a gap of about 4.9 eV, with 2 electrons between them for every 28 atoms, and less than 0.1 eV below a gap of about 0.7 eV, with 2 holes between them for every 28 atoms. r²SCAN puts the filled 5f levels of protactinium too high and the empty ones too low, which can close a gap, and then makes its magnetic order unreliable. Such salts are usually insulators, so the real crystal may well have a gap."]}, "run_times": {"this_property": ["r²SCAN single point with band energies, 7 runs (28 atoms, 144 k-points, spin-polarised): from 46 s (bands at 71 k-points) to 7.2 min (bands at 320 k-points) on 16 vCPUs, summing to 21 min.", "BoltzTraP2, band interpolation and Boltzmann transport, 4 runs (28 atoms, 4 bands): from 2 s (33 irreducible k-points) to 3 s (450 irreducible k-points) on 4 vCPUs (AMD EPYC), summing to 10 s.", "Together these used 5.6 vCPU-hours."]}}